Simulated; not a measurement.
{"formula": "CsPu2O6", "space_group": "P-1", "property": "magnetic ordering temperature, exchange couplings and magnons", "method": {"name": "r²SCAN+U (U = 1 eV on Pu) fit to collinear orders' energies, with a classical Monte Carlo", "program": "The DFT code and UppASD 6.0.2", "known_error": "Our tests had too few crystals with such spins to give its error."}, "notes": ["The couplings are from the energies of collinear orders, with the relaxed crystal held. 12 runs were made, in cells of up to 36 atoms. The k-meshes have 18 to 27 points.", "The Curie–Weiss temperature is much rougher than an ordering temperature, and can have the wrong sign where couplings compete.", "With a U the couplings and magnons may still be too strong. Classical spins order too low, which can hide that in the temperature.", "An element's sites are numbered as they come in the structure.", "The remaining notes are on the crystal's structure and ground state.", "With spin–orbit coupling a gap in r²SCAN+U is usually too narrow, so it needn't be nearer the real one than the gap without.", "r²SCAN+U can choose the wrong magnetic order, or give one to a crystal that really has none.", "With a U, an order of the f orbitals can distort a crystal far more than it really does."], "caution": "The crystal's structure or ground state is in some doubt; see the notes after the results.", "structure": {"cell": {"a": 7.89, "b": 7.898, "c": 7.9, "alpha": 90.08, "beta": 119.88, "gamma": 119.77}, "sites": [["Cs", "2i", 0.2486, 0.6086, 0.3717], ["Pu", "1a", 0, 0, 0], ["Pu", "1b", 0, 0, 0.5], ["Pu", "1d", 0.5, 0, 0], ["Pu", "1e", 0.5, 0.5, 0], ["O", "2i", 0.1348, 0.0691, 0.3367], ["O", "2i", 0.2105, 0.922, 0.0596], ["O", "2i", 0.2108, 0.2901, 0.6583], ["O", "2i", 0.285, 0.9338, 0.7149], ["O", "2i", 0.2918, 0.339, 0.0843], ["O", "2i", 0.3665, 0.6662, 0.9432]], "relaxed_in": "r²SCAN+U (U = 1 eV on Pu)", "starting_structure": "a calculated one from the Alexandria database"}, "values": {"curie_temperature_K": null}, "ground_state": {"method": "r²SCAN+U", "program": "dft", "energy_above_hull_meV_per_atom": 63, "magnetic_order": "ferromagnetic"}, "notes_on_the_results": {"notes": ["Because of the f moments of Pu, none of the figures below is given as a value.", "They are fitted to E = −Σ J e·e over pairs of unit vectors, so a positive J favours parallel spins. There are 7 couplings, out to 6.8 Å, which take in those of longer bonds. Of the couplings, 1 is too small to tell from none, and taken as none. The fit has no separate term for 3 bonds within that reach, the shortest at 6.83 Å, so their couplings are either missing or taken in by others. The fit misses the energies by 0.12 meV per spin, where those energies span 31 meV per spin. The spins are Pu2 2.0, Pu1 3.0, Pu3 3.0 and Pu4 2.0 μB, by the orders' net moments. Spin–orbit coupling is left out, and the functional describes the f moments of Pu badly, so what follows may be far from the truth.", "The chief couplings in meV, each with the first atom's number of such neighbours: Pu1–Pu3 +7.2 (2 at 3.94 Å); Pu3–Pu4 +11.8 (2 at 3.95 Å); Pu2–Pu1 +10.9 (2 at 3.95 Å); Pu2–Pu3 +2.2 (2 at 3.95 Å); Pu1–Pu4 +5.8 (2 at 3.96 Å); Pu2–Pu4 +1.0 (2 at 3.96 Å).", "All of one atom's couplings add up to: Pu2 +28.5, Pu1 +47.9, Pu3 +42.4, Pu4 +37.3 meV.", "In the model this order is stable against every small turn, so no spiral, canting or other order lies lower.", "In a classical Monte Carlo (UppASD) it orders at 93 K, against 154 K in mean field. The Curie–Weiss temperature is +151 K for these classical spins.", "Magnons, by UppASD's linear spin-wave theory without anisotropy: their band is 53 meV wide, and the stiffness D of ħω = Dq² is 75 meV Å², the geometric mean of three principal values that run from 42 to 100. That is an exchange stiffness A of 0.86 pJ/m.", "With the same couplings, quantum spins that all had one S would have mean-field and Curie–Weiss temperatures (S + 1)/S times as large as these classical ones. But the model's moments differ in size, and if the real spins do too, no such factor holds.", "The remaining notes are on the crystal's structure and ground state.", "The crystal's relaxation began in space group Fd-3m with 18 atoms in the primitive cell, and didn't keep that symmetry.", "The ground state's moments on plutonium are the spins alone, without the orbital moments that spin–orbit coupling brings. The real moments on plutonium, and their order, may be quite different, or they may vanish."]}, "run_times": {"this_property": ["r²SCAN+U single point, 12 runs (spin-polarised): from 51 s (18 atoms, 3×3×3 k-mesh) to 3.5 min (36 atoms, 18 k-points) on 16 vCPUs (Intel Xeon), summing to 20 min.", "UppASD, classical Heisenberg Monte Carlo temperature scan with the model's ground state and spin waves (4 spins and 12 couplings per cell, supercells of some thousands of spins): 16 s on 16 vCPUs (AMD EPYC).", "Together these used 5.4 vCPU-hours."]}}